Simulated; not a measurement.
{"formula": "C10H10K2O8S2", "space_group": "P2_1/c", "property": "band gap under pressure", "method": {"name": "r²SCAN+rVV10, from cells of slightly less and more volume with the shape and atoms relaxed, at 0 K", "program": "dft", "known_error": "In our tests of r²SCAN on nine mostly stiff crystals without moments, the gap's dE/d ln V was on average 1.0 eV from the measured one and its dE/dP 7 meV per GPa, though a soft crystal's error per GPa can be many times that."}, "notes": ["The remaining notes are on the crystal's structure and ground state.", "The gap in r²SCAN+rVV10 is typically 20 to 30% too narrow, by our tests."], "structure": {"cell": {"a": 11.03, "b": 8.271, "c": 7.927, "beta": 103.79}, "sites": [["K", "4e", 0.0268, 0.2282, 0.1976], ["H", "4e", 0.1524, 0.5507, 0.5618], ["H", "4e", 0.182, 0.0309, 0.9002], ["H", "4e", 0.2992, 0.2103, 0.4704], ["H", "4e", 0.3517, 0.6492, 0.6287], ["H", "4e", 0.4314, 0.0847, 0.8847], ["C", "4e", 0.3624, 0.6058, 0.05], ["C", "4e", 0.393, 0.179, 0.4636], ["C", "4e", 0.4091, 0.7588, 0.0894], ["C", "4e", 0.4371, 0.0195, 0.5031], ["C", "4e", 0.4679, 0.205, 0.918], ["O", "4e", 0.1336, 0.0436, 0.9874], ["O", "4e", 0.1369, 0.5122, 0.8925], ["O", "4e", 0.1572, 0.7173, 0.1165], ["O", "4e", 0.2158, 0.0613, 0.6951], ["S", "4e", 0.2069, 0.5659, 0.0639]], "relaxed_in": "r²SCAN+rVV10", "starting_structure": "a measured one from the Crystallography Open Database"}, "values": {"gap_slope_with_pressure_meV_per_GPa": -87.7, "gap_slope_with_log_volume_eV": 1.56, "least_direct_gap_slope_with_log_volume_eV": 1.56, "hydrostatic_bulk_modulus_GPa": 17.8}, "ground_state": {"method": "r²SCAN+rVV10", "program": "dft", "energy_above_hull_meV_per_atom": 150, "band_gap_eV": 2.96, "magnetic_order": "none"}, "notes_on_the_results": {"notes": ["With 2% less and more volume (steps of 0.02 in ln V), and the shape and atoms relaxed, the pressure changes by +0.38 and −0.33 GPa, which is a bulk modulus of 17.8 GPa. Each 1% of volume changes a by 0.01%, b by 0.08% and c by 0.77%, and the angles too.", "The r²SCAN+rVV10 gap changes by −31 meV when squeezed and by +31 meV when stretched, so dE/d ln V is 1.56 eV and dE/dP is −87.7 meV per GPa.", "The gap stays direct, so the least direct gap has nearly the same slope."]}, "run_times": {"this_property": ["r²SCAN+rVV10 relaxation in a fixed cell, 7 runs (64 atoms, 60 k-points): from 42 s (5 steps) to 84 s (7 steps) on 16 vCPUs, summing to 7.7 min.", "r²SCAN+rVV10 single point with band energies, 3 runs (64 atoms, 18 k-points): from 19 s to 33 s (both of those: bands at 36 k-points) on 16 vCPUs (AMD EPYC), summing to 79 s.", "Together these used 2.4 vCPU-hours."]}}